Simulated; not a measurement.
{"formula": "KNaBr2", "space_group": "R-3m", "property": "Bader charges", "method": {"name": "r²SCAN+rVV10, with Bader's analysis of the density", "program": "our DFT code", "known_error": "In our tests on over 100 crystals, our DFT code's and VASP's mean charges of an element differed by 0.01 e in the median, and by about 0.3 e at most, in perchlorates, where our DFT code's match a calculation with all the electrons."}, "notes": ["A Bader charge is not an oxidation state: in a salt it's usually smaller, and in an alloy it also counts how the atoms share the space.", "Our own script averages the atoms' charges, and gives any maximum of the density on a bond between two like atoms of a non-metal or metalloid to those atoms.", "The remaining notes are on the crystal's structure and ground state.", "The gap of a halide in r²SCAN+rVV10 is typically 25 to 35% too narrow, by our tests."], "structure": {"cell": {"a": 4.373, "c": 21.778}, "sites": [["K", "3a", 0, 0, 0], ["Na", "3b", 0, 0, 0.5], ["Br", "6c", 0, 0, 0.2411]], "relaxed_in": "r²SCAN+rVV10", "starting_structure": "a calculated one from the Alexandria database"}, "values": {"mean_charges_e": {"K": 0.83, "Na": 0.88, "Br": -0.85}, "mean_basin_volumes_Å3": {"K": 21.2, "Na": 9.9, "Br": 44.6}}, "ground_state": {"method": "r²SCAN+rVV10", "program": "our DFT code", "energy_above_hull_meV_per_atom": 13, "magnetic_order": "none"}, "run_times": {"this_property": ["Our DFT code, r²SCAN+rVV10 single point with Bader charges (4 atoms, 392 k-points): 11 s on 4 vCPUs (Intel Xeon)."]}}